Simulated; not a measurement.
{"formula": "BiFeSbO6", "space_group": "P312", "property": "phonon spectrum", "method": {"name": "harmonic phonons by finite displacements in r²SCAN+U", "program": "The DFT code for the forces and phonopy 4.13 for the interpolation, with our own scripts for the force constants and sums", "known_error": "In our tests on crystals that r²SCAN makes magnetic metals, the highest optical frequency at Γ, without any longitudinal shift, was typically 4% from the measured one and at worst 19% (12 crystals), but it gave a stable ferromagnet (hcp Co) a large imaginary mode in two programs."}, "notes": ["The force constants are from frozen waves at 4 distinct wavevectors, on a superlattice that is at least 9 Å across.", "The electrons are smeared by 0.15 eV, which weakens any anomaly that comes from the Fermi surface.", "On a superlattice under 10 Å across the displacements may be off by 5% or more, since it has few of the long waves on which they rest.", "The sums over the modes are given whether or not the crystal survives to each temperature, and leave out anharmonicity, thermal expansion, the electrons' part and the spins' part.", "The k-points can move a metal's low modes far: in our tests a denser mesh raised one by half in one metal, and made a large imaginary one real in another.", "An instability that the Fermi surface causes between the calculated wavevectors could be missed, as could a weak one to a uniform strain.", "The Debye temperature is that of a Debye spectrum with the same mean frequency, and can lie far from the usual one, which rests on the sound waves.", "The dispersion's lines are in the reciprocal axes of the conventional cell, and run from Γ up to the wave that doubles the primitive cell. A point with * is interpolated, which is least sure for the lowest branches, and can make a real mode imaginary. On a superlattice under 10 Å across, a low mode with * can be off by half or more, as one was in our test of HfVGe.", "The vibrations are calculated without spin–orbit coupling, which can shift them with such heavy atoms.", "The remaining notes are on the crystal's structure and ground state.", "r²SCAN+U can choose the wrong magnetic order, or give one to a crystal that really has none."], "caution": "Some of these results are doubtful; see the notes after them.", "structure": {"cell": {"a": 5.22, "c": 4.781}, "sites": [["Bi", "1a", 0, 0, 0], ["Fe", "1d", "1/3", "2/3", 0.5], ["Sb", "1f", "2/3", "1/3", 0.5], ["O", "6l", 0.3602, 0.0009, 0.2751]], "relaxed_in": "r²SCAN+U (U = 2.5 eV on Fe)", "starting_structure": "a calculated one, made by putting other elements into a structure from the Materials Project or the Crystallography Open Database and relaxing it with the learned potential PET-OMat"}, "values": {"has_imaginary_modes": false, "highest_frequency_cm-1": 656, "optical_frequencies_at_gamma_cm-1": [125, 137, 137, 146, 238, 238, 238, 273, 273, 318, 318, 342, 376, 376, 409, 453, 453, 483, 494, 494, 542, 621, 621, 638], "frequencies_at_zone_boundary_cm-1": {"L": [55, 93, 102, 107, 142, 161, 179, 194, 223, 244, 254, 274, 282, 316, 360, 383, 398, 422, 448, 463, 488, 493, 502, 550, 584, 598, 654], "M": [85, 91, 99, 100, 131, 148, 184, 210, 235, 256, 258, 284, 306, 309, 349, 376, 385, 436, 444, 445, 486, 506, 512, 546, 588, 591, 654], "A": [95, 95, 117, 117, 127, 137, 161, 196, 196, 276, 297, 297, 308, 313, 313, 405, 405, 445, 461, 461, 463, 503, 503, 550, 593, 593, 634]}, "dispersion_cm-1": {"(ζ, 0, 0)": {"ζ = 0": [0, 0, 0, 125, 137, 137, 146, 238, 238, 239, 273, 273, 318, 318, 342, 376, 376, 409, 453, 453, 483, 494, 494, 542, 621, 621, 638], "ζ = 1/4*": [53, 63, 94, 119, 125, 142, 152, 216, 235, 250, 286, 287, 306, 309, 334, 380, 387, 412, 450, 451, 482, 502, 503, 544, 603, 607, 649], "ζ = 1/2": [85, 91, 99, 100, 131, 148, 184, 210, 235, 256, 258, 284, 306, 309, 349, 376, 385, 436, 444, 445, 486, 506, 512, 546, 588, 591, 654]}, "(ζ, ζ, 0)": {"ζ = 0": [0, 0, 0, 125, 137, 137, 146, 238, 238, 239, 273, 273, 318, 318, 342, 376, 376, 409, 453, 453, 483, 494, 494, 542, 621, 621, 638], "ζ = 1/3*": [90, 91, 104, 118, 128, 129, 201, 204, 233, 255, 272, 272, 300, 305, 353, 383, 409, 410, 434, 472, 487, 494, 513, 551, 584, 588, 653], "ζ = 1/2": [85, 91, 99, 100, 131, 148, 184, 210, 235, 256, 258, 284, 306, 309, 349, 376, 385, 436, 444, 445, 486, 506, 512, 546, 588, 591, 654]}, "(0, 0, ζ)": {"ζ = 0": [0, 0, 0, 125, 137, 137, 146, 238, 238, 239, 273, 273, 318, 318, 342, 376, 376, 409, 453, 453, 483, 494, 494, 542, 621, 621, 638], "ζ = 1/4*": [58, 59, 79, 132, 132, 142, 155, 214, 216, 250, 282, 292, 315, 315, 329, 385, 401, 424, 446, 461, 476, 498, 499, 546, 608, 610, 636], "ζ = 1/2": [95, 95, 117, 117, 127, 137, 161, 196, 196, 276, 297, 297, 308, 313, 313, 405, 405, 445, 461, 461, 463, 503, 503, 550, 593, 593, 634]}}, "density_of_states": {"bin_width_cm-1": 40, "percent_of_modes": [0, 4, 10, 9, 5, 5, 8, 11, 3, 6, 6, 8, 10, 4, 5, 3, 3]}, "mean_frequency_cm-1": 333, "mean_frequency_by_element_cm-1": {"Bi": 106, "Fe": 256, "Sb": 223, "O": 402}, "debye_temperature_of_the_mean_frequency_K": 638, "widest_gap_cm-1": 16, "branch_groups": [{"branches": 15, "range_cm-1": [0, 368], "kinetic_energy_percent": {"O": 48, "Bi": 20, "Fe": 16, "Sb": 16}}, {"branches": 8, "range_cm-1": [375, 525], "kinetic_energy_percent": {"O": 88}}, {"branches": 3, "range_cm-1": [541, 621], "kinetic_energy_percent": {"O": 93}}, {"branches": 1, "range_cm-1": [634, 656], "kinetic_energy_percent": {"O": 99}}], "zero_point_energy_meV_per_atom": 61.9, "vibrational_free_energy_meV_per_atom": {"50 K": 62, "100 K": 60, "200 K": 50, "298 K": 33, "600 K": -57, "1000 K": -232}, "vibrational_entropy_J_per_K_mol_atoms": {"50 K": 1.4, "100 K": 5.1, "200 K": 13.3, "298 K": 20.4, "600 K": 35.7, "1000 K": 47.9}, "isochoric_heat_capacity_J_per_K_mol_atoms": {"50 K": 3.1, "100 K": 8.1, "200 K": 15.7, "298 K": 19.7, "600 K": 23.4, "1000 K": 24.4}, "isochoric_specific_heat_at_298_K_J_per_g_K": 0.367, "mean_on_site_force_constant_N_per_m": {"Bi": 171, "Fe": 256, "Sb": 507, "O": 172}, "rms_displacement_along_one_axis_at_298_K_Å": {"Bi": 0.068, "Fe": 0.069, "Sb": 0.06, "O": 0.083}, "rms_displacement_along_one_axis_at_0_K_Å": {"Bi": 0.03, "Fe": 0.039, "Sb": 0.03, "O": 0.057}, "rms_displacement_by_axis_at_298_K_Å": {"Bi": {"c": 0.065, "perpendicular to c": 0.069}, "Fe": {"c": 0.081, "perpendicular to c": 0.062}, "Sb": {"c": 0.068, "perpendicular to c": 0.056}, "O": {"c": 0.087, "perpendicular to c": 0.08}}}, "ground_state": {"method": "r²SCAN+U", "program": "dft", "energy_above_hull_meV_per_atom": 62, "magnetic_order": "ferromagnetic"}, "notes_on_the_results": {"notes": ["The zone's boundary is listed only where a wave doubles the cell. The softest mode there has 67% of its kinetic energy on Bi and 16% on Sb. Bi moves furthest.", "It's calculated as a metal, without LO–TO splitting, so if the real crystal has a gap, the top of each band of modes may be too low.", "The forces are those of its calculated ferromagnetic order at 0 K.", "The remaining notes are on the crystal's structure and ground state.", "The crystal comes out as a metal with its U, which suits insulators: a U favours moments, and an order of charges or orbitals that would open a gap can be missed."]}, "run_times": {"this_property": ["r²SCAN+U single point (9 atoms, 648 k-points, spin-polarised): 53 s on 4 vCPUs (AMD EPYC).", "r²SCAN+U single point, 46 runs (spin-polarised): from 23 s (9 atoms, 648 k-points) to 85 s (18 atoms, 324 k-points) on 16 vCPUs, summing to 40 min.", "phonopy, phonon spectrum and thermal properties from given force constants (9 atoms): 1 s on 4 vCPUs (AMD EPYC).", "phonopy, phonon density of states from given force constants (9 atoms): 1 s on 4 vCPUs (AMD EPYC).", "phonopy, phonon dispersion from given force constants (9 atoms): 2 s on 4 vCPUs (AMD EPYC).", "Together these used 11 vCPU-hours."]}}